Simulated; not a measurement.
{"formula": "Ni4Zn3Al", "space_group": "P4/mmm", "property": "optical response and colour of a metal", "method": {"name": "r²SCAN", "program": "dft", "known_error": "In our tests on 21 metals, its reflectance near 633 nm missed the measured one by 4 percentage points in the median, but by 19 to 28 in copper, TiN and AuAl₂, and in an earlier test by 38 in VN."}, "notes": ["The spectrum is that of independent particles, without local fields or spin–orbit coupling. The free electrons' damping isn't calculated, but taken as 0.1 eV. The transitions between bands are smeared by 0.1 eV, and their lifetimes, which would smooth peaks and dips, are left out.", "A reflectance is a flat surface's at normal incidence, and the colour is that of its mirror reflection in daylight. They and ε are means over polarisations. The film is free-standing and has that mean ε, and the sunlight is AM1.5G. The sphere is far smaller than the wavelength, and a value for a range is a mean over photon energy.", "The lowest plasmon is taken as the first energy at which ε₁ rises through zero with an ε₂ under 2, or under 5 if that zero is sharp. The strongest peak of energy loss can lie far higher. Over 8 eV ε₁ often grazes zero, so the plasmon can be many eV wide, and another zero could have counted. Its energy hasn't been tested against measurement."], "structure": {"cell": {"a": 2.715, "c": 12.621}, "sites": [["Ni", "2g", 0, 0, 0.1253], ["Ni", "2g", 0, 0, 0.3787], ["Zn", "1c", 0.5, 0.5, 0], ["Zn", "2h", 0.5, 0.5, 0.2499], ["Al", "1d", 0.5, 0.5, 0.5]], "relaxed_in": "r²SCAN", "starting_structure": "a calculated one from the Alexandria database"}, "values": {"unscreened_plasma_energy_of_free_electrons_eV": 5.98, "least_unscreened_plasma_energy_over_polarisations_eV": 5.07, "polarisation_of_plasmon_and_onset": "along c", "lowest_plasmon_eV": 15.51, "interband_onset_eV": null, "reflectance_percent": {"450 nm": 39, "550 nm": 55, "633 nm": 62, "650 nm": 62}, "permittivity_at_633_nm": {"ε1": -7.7, "ε2": 13}, "interband_ε2": {"0.5 eV": 42, "0.75 eV": 22, "1 eV": 17, "1.25 eV": 17, "1.5 eV": 16, "2 eV": 12, "3 eV": 7.0, "5 eV": 8.0}, "plasmonic_quality_−ε1/ε2_at_633_nm": 0.57, "colour_CIELAB": {"L*": 79, "a*": 0, "b*": 16, "C*": 16}, "sunlight_absorbed_by_an_opaque_piece_percent": 37, "daylight_through_a_10_nm_film_percent": 38, "width_of_hyperbolic_range_eV": 0.0, "absorption_of_a_small_sphere_in_water_um2_per_um3": {"400 to 700 nm": 25, "700 to 1350 nm": 5.7}, "mean_interband_ε2_from_800_to_2500_nm": 20}, "ground_state": {"method": "r²SCAN", "program": "dft", "energy_above_hull_meV_per_atom": 3, "magnetic_order": "none"}, "notes_on_the_results": {"notes": ["The free electrons' plasma energy is 5.98 eV (5.1 across c and 7.5 along c). The plasmon is given for light polarised along c, where the crystal conducts best. That polarisation's ε₁ first rises through zero at 3.02 eV, but with an ε₂ of 7.2 that is too damped to count as a plasmon. The lowest zero that is sharp, or has little loss, is the plasmon at 15.51 eV.", "Up to 8 eV, the mean ε₂ of the transitions between bands has a local peak of 15 at 4.0 eV. For light polarised along c, the ε₂ of the transitions between bands is already over 1 at 0.3 eV, the lowest energy that is looked at, so no onset is given. A clear window, in which it stays under 1 just above the plasmon, is looked for only where the plasmon lies under 5 eV.", "At 633 nm, by axis, ε is −6.0 + 14i across c and −11 + 12i along c. Depending on the polarisation, it reflects 58% across c and 69% along c, a contrast of 10 points by the unrounded values.", "Between 0.5 and 5 eV, a small sphere of it in water absorbs with its most prominent peak at 2.73 eV, where its cross-section for each volume is 35 μm² per μm³ and ε is −3.1 + 7.3i for the polarisation that absorbs most. By 5 eV that cross-section has risen further, to 64. The sphere's plasmon needs ε₁ near −3.5 and a small ε₂.", "From 3.92 eV to 4.61 eV, ε₁ is negative for one polarisation and positive for another, and that is the widest of several such stretches. But to count as hyperbolic it has to be larger in size than ε₂ in both, and no such range is 0.05 eV wide. Within that stretch it comes nearest at 4.05 eV, where ε is 3.1 + 15i across c and −2.8 + 13i along c."]}, "run_times": {"this_property": ["r²SCAN single point with independent-particle optics (8 atoms, 676 k-points, 338-point k-mesh for the optics, 108 bands, k·p interpolation between the k-points): 80 s on 4 vCPUs (AMD EPYC)."]}}